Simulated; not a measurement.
{"formula": "Sr2ZnCoO2Se2", "space_group": "P3m1", "property": "relaxed structure and formation energy", "method": {"name": "r²SCAN", "program": "dft", "known_error": "On compounds other than oxides and halides in our tests, it missed measured formation enthalpies by 0.06 eV per atom and volumes by 1.6% on average. Its competing phases and elements may have used any of our builds. Put on one zero, their energies agreed within 0.13 meV per atom in nine of ten, but about one magnetic run in fifty ended in another state."}, "notes": ["A learned potential took the relaxation's first steps, and DFT finished it. No distortion of lower symmetry was looked for, except any that an order of spins or orbitals brings, so the crystal may be unstable against one.", "The hull is built from a list of measured and predicted phases of these elements, in the same method. Most of those were relaxed by a learned potential and then loosely by DFT, which in a few left the potential's cell as it was.", "In our tests the cohesive energies of 22 transition metals missed by 0.4 eV per atom on average, and a compound carries its elements' errors in proportion.", "A label such as Sr1 counts that element's sites, in the structure's order.", "Our list of phases has no other structure of this formula, so none was compared.", "Its gap is called direct or indirect in the zone of the magnetic cell, which is 4 times as large as the crystal's primitive cell and folds its bands.", "r²SCAN can choose the wrong magnetic order, or give one to a crystal that really has none.", "r²SCAN puts the magnetic metals Cr, Fe and Co too low in energy beside many of their compounds, so this crystal's energy above the hull may be too high."], "caution": "Some of these results are doubtful; see the notes after them.", "structure": {"cell": {"a": 4.018, "c": 11.644}, "sites": [["Sr", "1a", 0, 0, 0], ["Sr", "1b", "1/3", "2/3", 0.4921], ["Zn", "1c", "2/3", "1/3", 0.7158], ["Co", "1c", "2/3", "1/3", 0.2189], ["O", "1c", "2/3", "1/3", 0.0601], ["O", "1c", "2/3", "1/3", 0.5542], ["Se", "1a", 0, 0, 0.2899], ["Se", "1b", "1/3", "2/3", 0.7971]], "relaxed_in": "r²SCAN", "before_relaxation": {"source": "a calculated one from the Open Quantum Materials Database", "space_group": "P3m1", "cell": {"a": 4.033, "c": 11.727}, "sites": [["Sr", "1a", 0, 0, 0], ["Sr", "1b", "1/3", "2/3", 0.4958], ["Zn", "1c", "2/3", "1/3", 0.7191], ["Co", "1c", "2/3", "1/3", 0.2194], ["O", "1c", "2/3", "1/3", 0.0595], ["O", "1c", "2/3", "1/3", 0.5563], ["Se", "1a", 0, 0, 0.2952], ["Se", "1b", "1/3", "2/3", 0.8002]]}}, "values": {"formation_energy_eV_per_atom": -1.883, "energy_above_hull_meV_per_atom": 15, "cohesive_energy_eV_per_atom": 4.45, "band_gap_eV": 1.39, "gap_is_direct": true, "least_direct_gap_eV": 1.39, "density_g_per_cm3": 4.99, "volume_Å3_per_atom": 20.35, "magnetic_order": "antiferromagnetic", "kind_of_order_is_decided_in_this_method": true, "net_moment_μB_per_formula_unit": 0.0, "dimensions_of_bonding": 3, "is_polar": true, "nearest_neighbours_Å": {"Co–O": 1.85, "Zn–O": 1.88, "Sr–O": 2.42, "Co–Se": 2.46, "Zn–Se": 2.51}, "neighbours": {"Sr1": "3 O at 2.42 Å and 4 Se (3 at 3.31 and 1 at 3.38 Å)", "Sr2": "3 O at 2.43 Å and 3 Se at 3.31 Å [1 more Se at 3.55 Å]", "Zn": "1 O at 1.88 Å and 3 Se at 2.51 Å [ZnOSe₃ tetrahedron]", "Co": "1 O at 1.85 Å and 3 Se at 2.46 Å [CoOSe₃ tetrahedron]", "O1": "1 Co at 1.85 Å and 3 Sr at 2.42 Å", "O2": "1 Zn at 1.88 Å and 3 Sr at 2.43 Å", "Se1": "3 Co at 2.46 Å and 4 Sr (3 at 3.31 and 1 at 3.38 Å)", "Se2": "3 Zn at 2.51 Å and 3 Sr at 3.31 Å"}, "shortest_distances_of_other_pairs_Å": {"Sr–Co": 3.45, "Sr–Zn": 3.49}, "lowest_mixture_of_other_formulas": [{"formula": "SrSe", "space_group": "Fm-3m", "share_of_atoms": 0.5, "formation_energy_eV_per_atom": -2.376, "structure_is_from": "the Materials Project"}, {"formula": "ZnCo2O4", "space_group": "Fd-3m", "share_of_atoms": 0.292, "formation_energy_eV_per_atom": -1.5, "structure_is_from": "the Materials Project"}, {"formula": "ZnO", "space_group": "P6_3mc", "share_of_atoms": 0.167, "formation_energy_eV_per_atom": -1.636, "structure_is_from": "the Materials Project"}, {"formula": "Co", "share_of_atoms": 0.042}], "energy_above_that_mixture_meV_per_atom": 15}, "notes_on_the_results": {"notes": ["Through its 3 O and 4 Se, Sr1 shares edges with 6 Sr, 3 Zn and 3 Co, and corners with 3 Sr and 3 Zn. Through its 3 O and 3 Se, Sr2 shares edges with 6 Sr and 3 Co, and corners with 3 Sr (Sr–Se–Sr 135°), 3 Zn and 3 Co. Through its 1 O and 3 Se, Zn shares edges with 3 Sr, and corners with 6 Sr and 6 Zn (Zn–Se–Zn 107°). Through its 1 O and 3 Se, Co shares edges with 6 Sr, and corners with 3 Sr and 6 Co (Co–Se–Co 109°).", "The formation energy is relative to fcc Sr (ferromagnetic in r²SCAN, unlike the real metal; the moments lower that metal by about 8 meV per Sr atom), hcp Zn, ferromagnetic fcc Co (lower in r²SCAN than its usual form), O₂ molecules and trigonal Se.", "A non-collinear magnetic order, of which none was calculated, is likely to be lower.", "In its magnetic order, a distortion shifts atoms by up to 0.01 Å, which is averaged out in the structure that is given.", "Without a U, the gap in r²SCAN of a compound with moments on an open d shell can be several times too narrow."]}, "run_times": {"relaxation_and_ground_state": ["The learned potential PET-OMat, first guess at the structure, which DFT may not use (8 atoms): 8 s on 4 vCPUs (AMD EPYC).", "r²SCAN single point, 9 runs: from 10 s (8 atoms, 50 k-points, light settings) to 28 s (16 atoms, 36 k-points, spin-polarised, light settings) on 4 vCPUs (AMD EPYC), summing to 2.6 min.", "r²SCAN single point, 3 runs (spin-polarised): from 23 s (16 atoms, 144 k-points) to 1.7 min (32 atoms, 72 k-points) on 16 vCPUs (AMD EPYC), summing to 2.7 min.", "r²SCAN relaxation (8 atoms, 72 k-points, spin-polarised, 6 steps): 37 s on 4 vCPUs (AMD EPYC).", "r²SCAN relaxation, 2 runs (spin-polarised, 5 steps): 20 s (16 atoms, 36 k-points) and 46 s (32 atoms, 18 k-points) on 16 vCPUs (AMD EPYC).", "r²SCAN single point with band energies, 2 runs (32 atoms, 72 k-points, spin-polarised): 2.6 min (bands at 37 k-points) and 3.3 min (bands at 58 k-points) on 16 vCPUs (AMD EPYC).", "Together these used 2.8 vCPU-hours."]}}